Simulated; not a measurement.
{"formula": "Sr3Ti2O7", "space_group": "I4/mmm", "property": "relaxed structure and ground state", "method": {"name": "rev-vdW-DF2", "program": "VASP 6.6.1", "in_general": "The crystal is relaxed with density functional theory in VASP, a plane-wave PAW code, using rev-vdW-DF2, a nonlocal van der Waals functional, with spin. DFT starts from a learned potential's guess (PET-MAD or PET-OMat) where that lies near the starting structure, and from the starting structure too where the guess goes far. A few collinear magnetic orders are tried wherever a moment survives, and the relaxation keeps the starting symmetry unless such an order lowers it. All this is at 0 K, for perfectly ordered crystals, without zero-point energy, spin–orbit coupling or a Hubbard U. VASP gives the energies, forces and stresses, and our own optimiser moves the atoms and the cell, with the stress corrected for the finite cutoff."}, "structure": {"cell": {"a": 3.906, "c": 20.36}, "sites": [["Sr", "2a", 0, 0, 0], ["Sr", "4e", 0, 0, 0.1843], ["Ti", "4e", 0, 0, 0.4024], ["O", "2b", 0, 0, 0.5], ["O", "4e", 0, 0, 0.306], ["O", "8g", 0, 0.5, 0.0961]], "relaxed_in": "rev-vdW-DF2", "starting_structure": "a measured one from the Crystallography Open Database", "before_relaxation": {"space_group": "I4/mmm", "cell": {"a": 3.899, "c": 20.4}, "sites": [["Sr", "2a", 0, 0, 0], ["Sr", "4e", 0, 0, 0.185], ["Ti", "4e", 0, 0, 0.405], ["O", "2b", 0, 0, 0.5], ["O", "4e", 0, 0, 0.31], ["O", "8g", 0, 0.5, 0.095]]}}, "values": {"volume_Å3_per_atom": 12.94, "density_g_per_cm3": 5.03, "formation_energy_eV_per_atom": -3.321, "band_gap_eV": 1.93, "least_direct_gap_eV": 2.19, "magnetic_order": "none"}, "measured": ["Measured at an unlisted temperature: a = 3.899 Å and c = 20.400 Å (Roczniki Chemii 33, 239, 1959; COD 1530317). The relaxed volume is 0.2% larger. In the measured cell, the relaxed fractional coordinates put every atom within 0.09 Å of its measured place."], "notes_on_the_results": {"notes": ["Relaxed Sr₃Ti₂O₇: space group I4/mmm, 12 atoms in the primitive cell, 12.94 Å³ per atom, 5.03 g/cm³", "Neighbours: Sr1 has 12 O at 2.76 Å [SrO₁₂ cuboctahedron]. Sr2 has 9 O (1 at 2.48, 4 at 2.65 and 4 at 2.77 Å). Ti has 6 O (4 at 1.95, 1 at 1.96 and 1 at 1.99 Å) [TiO₆ octahedron]. O1 has 2 Ti at 1.99 Å (180° apart) and 4 Sr at 2.76 Å. O2 has 1 Ti at 1.96 Å and 5 Sr (1 at 2.48 and 4 at 2.77 Å). O3 has 2 Ti at 1.95 Å (178° apart) and 4 Sr (2 at 2.65 and 2 at 2.76 Å). The shortest Sr–Ti distance is 3.28 Å, Sr–Sr 3.75 Å and Ti–Ti 3.91 Å.", "Formation energy: −3.321 eV per atom, from fcc Sr (space group Fm-3m), ω-Ti (space group P6/mmm; rev-vdW-DF2 puts this form 11 meV per atom lower than hcp Ti) and O₂ molecules.", "Magnetism: no moments survive from a start with parallel spins.", "Band gap (rev-vdW-DF2): 1.93 eV, indirect, from the zone-boundary point k = (0.5, 0.5, 0) to Γ. The least direct gap is 2.19 eV, at Γ. Here k is in the reciprocal axes of the conventional cell."]}, "run_times": {"this_calculation": ["VASP, rev-vdW-DF2 single point, 2 runs (12 atoms): 76 s (128 k-points) and 2.9 min (49 k-points, spin-polarised, light settings) on 16 vCPUs (AMD EPYC).", "The learned potential PET-OMat, finite-difference Hessian to precondition DFT's relaxation (12 atoms): 11 s on 4 vCPUs (AMD EPYC).", "VASP, rev-vdW-DF2 relaxation (12 atoms, 49 k-points, 3 steps): 2.0 min on 16 vCPUs (AMD EPYC).", "VASP, rev-vdW-DF2 single point with band energies (12 atoms, 64 k-points, bands at 76 k-points): 93 s on 16 vCPUs (Intel Xeon).", "Together these used 2.1 vCPU-hours."]}}